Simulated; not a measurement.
{"film": "amorphous GeO₂", "guest": "Cs", "method": "Plane-wave PAW DFT in our DFT code, at Γ, in fixed periodic cells with one added atom of the guest. Many starts were proposed by a learned potential, and r²SCAN found every structure here, with a cutoff of 330 eV, coarse grids and a held total spin. Energies are single points at those structures, with a free spin and the program's search for lower electronic states, in r²SCAN, r²SCAN+rVV10 and PBEsol at 570 eV, and in HSE06 and DD-PBE0 at 510 eV. (The cutoffs are smooth, and the program's warnings quote their upper ends, 10% higher.) Another method may prefer another site, spin or path than r²SCAN's. DD-PBE0 is PBE0 with 1/ε∞ of exact exchange, here 0.4. A full shell with a wide gap was tested for a magnetic state only in r²SCAN. There is no spin–orbit coupling, and no thermal or zero-point term. A cell's highest filled and lowest empty Kohn–Sham levels are given where they lie at the guest, shifted for its images, which can put them outside the gap.", "cells": "The film is modelled by 6 periodic cells, with no surface, which were chosen from 11 for a low energy and a wide gap. First the learned potential PET-MAD-S 1.6 quenched them from the melt at a median rate of about 60 K/ps, with springs to keep hot anions from pairing. r²SCAN, in an earlier build of our DFT code, then aged each by keeping whichever of over 100 local disturbances lowered it, and r²SCAN+rVV10 relaxed it to zero stress. This record uses 2 of them.", "check_against_measurements": "We found no measured energy of solution or charge level to check these against. Ten ions' bonds in silica, two silicate glasses and As₂Se₃ were a mean of 3.7% from those in X-ray absorption, and mostly too long, which missed our mark of 3%. The measured ions have compensating charges nearby, which these lack, and six are in a glass of another composition.", "known_errors": "Cells scatter by a median 0.14 eV, and in 10 trials another seed's first search moved the stablest energy by a mean of 0.15 eV (each about 6% of a typical one), and at worst by 0.65 eV. In cells four times as large, 9 energies at charge +1 moved by a mean of 0.02 eV (about 1%), 16 at +2 by 0.10 eV (2%), and 10 at higher charges by 0.25 eV (5%), and at worst by 0.53 eV. About a tenth of charged sites have a potential that is centred away from the guest, and can be further off. VASP's r²SCAN, at the same structures, differed from 21 energies of solution by a mean of 0.04 eV (1.5%). A search twice as hard found a site over 0.1 eV lower for 16 of 81 charges, and ended that much higher for 3. Real films have rarer and deeper sites, and other defects, than a few small cells do, and their density may differ.", "film_alone": {"atoms_in_a_cell": {"Ge": 36, "O": 72}, "density_g_per_cm3": 3.45, "r²SCAN_permittivity_at_Γ_as_a_median_of_three_cells": {"static": 5.12, "optical": 2.5}, "gap_at_Γ_eV": {"r²SCAN": 4.08, "r²SCAN+rVV10": 4.04, "PBEsol": 3.39, "HSE06": 5.33, "DD-PBE0": 7.73}}, "definitions": "An energy of solution is that of moving one atom from its own crystal (bcc Cs, relaxed in each semilocal method on a dense mesh), or from the vacuum, to the lowest site found in a cell. Any electrons go to or from the middle of that method's gap. A real contact sets another Fermi level, and each eV higher adds the charge × 1 eV, so a negative energy needn't mean that the metal dissolves. A charge is the whole cell's, and needn't be the guest's oxidation state. Its images are corrected by Kumagai and Oba's scheme. Charges from 0 to +1 were tried. A learned potential relaxed over 100 starts in a cell, in its voids and its bonds, and at each charge r²SCAN relaxed the lowest few and some others. The guest replaces no atom, so a slow reaction with the film could end lower. A charge has values only if r²SCAN leaves no loose electron, hole or spin in the film in at least half of the cells, though the film's own bonds may take up or give a pair of electrons. A level under 0 or over the gap lies in a band. Two of the film's atoms count as bonded up to 0.33 Å over their covalent radii's sum, unless both are Si, Ge, B or P and they share two or more N, O or C neighbours. A bond is listed as broken or made only if their distance also changes by over 0.5 Å, and a metal's contacts with metals, Si or Ge aren't listed.", "stablest_charge_at_mid-gap": {"r²SCAN": "+1", "r²SCAN+rVV10": "+1", "PBEsol": "+1", "HSE06": "+1", "DD-PBE0": "+1"}, "its_mean_energy_of_solution_eV": {"from_its_crystal": {"r²SCAN": -4.28, "r²SCAN+rVV10": -4.55, "PBEsol": -3.99}, "from_the_free_atom": {"r²SCAN": -4.96, "r²SCAN+rVV10": -5.32, "PBEsol": -4.76, "HSE06": -4.89, "DD-PBE0": -5.17}}, "references'_moments_μB": {"the_free_atom": 1.0}, "methods_agree_on": {"the_sign_from_its_crystal": true, "the_sign_from_the_free_atom": true}, "by_charge": {"+1": {"mean_from_its_crystal_eV": {"r²SCAN": -4.28, "r²SCAN+rVV10": -4.55, "PBEsol": -3.99}, "mean_from_the_free_atom_eV": {"r²SCAN": -4.96, "r²SCAN+rVV10": -5.32, "PBEsol": -4.76, "HSE06": -4.89, "DD-PBE0": -5.17}, "r²SCAN_lowest_sites": {"cell 1": {"from_its_crystal_eV": -4.3, "charge_correction_in_that_eV": 0.38, "film's_bonds_changed": "none", "neighbours_Å": "O 3.01, O 3.11, O 3.16, O 3.25, O 3.27, O 3.36, O 3.41, O 3.49, O 3.62, O 3.70", "guest's_Bader_charge_e": 0.93, "cell's_moment_μB": 0, "atoms_within_3.6_Å_of_the_guest_xyz": "O -2.04 -0.53 -2.16; O 1.46 2.41 1.30; O 3.06 -0.78 -0.14; O 0.30 -0.65 3.17; O -3.03 -0.74 0.97; O -2.12 2.14 -1.49; O -1.18 2.62 1.84; O -1.76 -3.01 -0.19"}, "cell 2": {"from_its_crystal_eV": -4.26, "charge_correction_in_that_eV": 0.4, "film's_bonds_changed": "none", "neighbours_Å": "O 3.11, O 3.30, O 3.40, O 3.40, O 3.43, O 3.62, O 3.67", "guest's_Bader_charge_e": 0.94, "cell's_moment_μB": 0, "atoms_within_3.6_Å_of_the_guest_xyz": "O 1.89 2.35 0.78; O -0.43 -2.51 2.10; O -3.32 0.01 0.69; O -2.10 -2.16 -1.56; O 0.54 -2.42 -2.38"}}}}, "charges_with_no_value": {"0": "In r²SCAN an electron lies in the film, away from the guest, in most or all of the cells."}, "run_times": ["the guest's starting places, by geometry alone, 2 runs: 8 s each on 4 vCPUs (AMD EPYC 9755).", "relaxations with a learned potential, and not DFT, 8 runs (109 atoms): 3 to 44 s each on one shared H100.", "relaxations at each charge, in r²SCAN at the searches' cutoff, in our DFT code, 2 runs (109 atoms): 34 to 38 s each on one H100.", "single points in r²SCAN, then r²SCAN+rVV10, then PBEsol, with the search for lower states, in our DFT code, 4 runs (108 to 109 atoms): 54 to 99 s each on 8 vCPUs (AMD EPYC, AMD EPYC 9755).", "single points in HSE06, then DD-PBE0, with the search for lower states, in our DFT code, 2 runs (108 atoms): 15 s each on one H200.", "single points in HSE06, then DD-PBE0, with the search for lower states, in our DFT code, 2 runs (109 atoms): 15 s each on one H100.", "relaxations of the film with the guest taken out, in r²SCAN at the searches' cutoff, in our DFT code, 2 runs (108 atoms): 60 to 79 s each on 4 vCPUs (AMD EPYC 9755).", "the free atom in r²SCAN, in our DFT code (1 atoms): 30 s on 8 vCPUs (AMD EPYC).", "the free atom in r²SCAN+rVV10, in our DFT code (1 atoms): 37 s on 8 vCPUs (AMD EPYC).", "the free atom in PBEsol, in our DFT code (1 atoms): 22 s on 8 vCPUs (AMD EPYC).", "the free atom in HSE06, in our DFT code (1 atoms): 32 s on 8 vCPUs (AMD EPYC).", "the free atom in DD-PBE0, in our DFT code (1 atoms): 64 s on 8 vCPUs (AMD EPYC 9755).", "the guest's own crystal, relaxed in r²SCAN, in our DFT code (1 atoms): 26 s on 8 vCPUs (AMD EPYC).", "the guest's own crystal, relaxed in r²SCAN+rVV10, in our DFT code (1 atoms): 19 s on 8 vCPUs (AMD EPYC).", "the guest's own crystal, relaxed in PBEsol, in our DFT code (1 atoms): 12 s on 8 vCPUs (AMD EPYC)."]}